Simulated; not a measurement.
{"formula": "LaAgSn2", "space_group": "P4/nmm", "property": "Bader charges", "method": {"name": "r²SCAN, with Bader's analysis of the density", "program": "our DFT code", "known_error": "In our tests on over 100 crystals, our DFT code's and VASP's mean charges of an element differed by 0.01 e in the median, and by about 0.3 e at most, in perchlorates, where our DFT code's match a calculation with all the electrons."}, "notes": ["Sites are numbered by element in the order of the structure's list, and are given only where an element's atoms differ by 0.05 e or more.", "A Bader charge is not an oxidation state: in a salt it's usually smaller, and in an alloy it also counts how the atoms share the space.", "Our own script averages the atoms' charges, and gives any maximum of the density on a bond between two like atoms of a non-metal or metalloid to those atoms.", "Electrons between the atoms, as in an electride, count as an atom's unless the density has a maximum there.", "The values leave out spin–orbit coupling."], "values": {"mean_charges_e": {"La": 1.42, "Ag": -0.47, "Sn": -0.47}, "charges_of_unlike_sites_e": {"Sn1": -0.51, "Sn2": -0.44}, "mean_basin_volumes_Å3": {"La": 23.4, "Ag": 21.6, "Sn": 30.7}}, "structure": {"origin_choice": 2, "cell": {"a": 4.572, "c": 10.172}, "sites": [["La", "2c", 0.25, 0.25, 0.2451], ["Ag", "2a", 0.75, 0.25, 0], ["Sn", "2b", 0.75, 0.25, 0.5], ["Sn", "2c", 0.25, 0.25, 0.8276]], "relaxed_in": "r²SCAN", "starting_structure": "a calculated one from the Alexandria database"}, "ground_state": {"method": "r²SCAN", "program": "our DFT code", "energy_above_hull_meV_per_atom": 85, "magnetic_order": "none"}, "run_times": {"this_property": ["Our DFT code, r²SCAN single point with Bader charges (8 atoms, 432 k-points): 33 s on 4 vCPUs (Intel Xeon)."]}}